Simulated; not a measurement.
{"formula": "Y4MgIr", "space_group": "F-43m", "property": "plasma frequency and Fermi velocity", "method": {"name": "r²SCAN", "program": "The DFT code and BoltzTraP2 26.3.1", "known_error": "In our tests on 28 metals, its plasma frequencies missed the measured ones by 13% in the median and were mostly too high, most of all in the magnets Fe and FeSn, at 1.7 and 2.6 times the measured."}, "notes": ["BoltzTraP2 interpolated the bands from 560 irreducible k-points. The sums over the Fermi surface are at 300 K, without spin–orbit coupling. The plasma frequency is Drude's, unscreened. All electrons are taken to have one mean free path λ, which isn't calculated. Correlations that make electrons heavier are left out."], "structure": {"cell": {"a": 13.793}, "sites": [["Y", "16e", 0.0953, 0.0953, 0.0953], ["Y", "24f", 0.3124, 0, 0], ["Y", "24g", 0.5616, 0.25, 0.25], ["Mg", "16e", 0.3288, 0.3288, 0.3288], ["Ir", "16e", 0.8906, 0.8906, 0.8906]], "relaxed_in": "r²SCAN", "starting_structure": "a calculated one from the Materials Project"}, "values": {"plasma_frequency_eV": 1.39, "rms_fermi_velocity_1e5_m_per_s": 1.35, "resistivity_times_mean_free_path_1e-16_ohm_m2": 38.0}, "ground_state": {"method": "r²SCAN", "program": "dft", "energy_above_hull_meV_per_atom": 1, "magnetic_order": "none"}, "notes_on_the_results": {"notes": ["On their own k-mesh, these sums have 1.10 states per eV and atom at the Fermi level."]}, "run_times": {"this_property": ["r²SCAN single point with band energies, 12 runs (24 atoms, 4×4×4 k-mesh): from 21 s (bands at 20 k-points) to 2.5 min (bands at 320 k-points) on 16 vCPUs, summing to 19 min.", "BoltzTraP2, band interpolation and Boltzmann transport, 6 runs (24 atoms): from 3 s (16 bands, 10 irreducible k-points) to 12 s (18 bands, 560 irreducible k-points) on 4 vCPUs (AMD EPYC), summing to 32 s.", "Together these used 5.0 vCPU-hours."]}}